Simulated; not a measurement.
{"formula": "C13H9F2NO", "space_group": "P-1", "property": "refractive index and optical absorption", "method": {"name": "r²SCAN+rVV10 by independent particles, moved to HSE06's gap, without excitons, local fields, phonons or spin–orbit coupling", "program": "dft", "known_error": "In our tests on three crystals of molecules or rare-gas atoms the refractive index was 6 to 9% too high, partly because their relaxed cells are denser than the measured ones."}, "notes": ["Local fields, which are strong in a molecule or a molecular ion, would lower the index most along its bonds, and can halve the birefringence, though they hardly changed a carbonate's.", "The onsets rest on HSE06's gap, which is too narrow in such crystals, and leave out excitons, which lower a real edge and so take back much of that error, or reverse it. In our two tests, that gap lay 0.3 and 0.4 eV above the measured edge of absorption.", "Coordinates of k are in the reciprocal axes of the conventional cell.", "The remaining notes are on the crystal's structure and ground state.", "In a crystal of molecules, the gap in r²SCAN+rVV10 was typically 35 to 45% narrower than by G₀W₀ in our tests."], "values": {"refractive_index_at_long_wavelengths": 1.83, "electronic_permittivity": 3.34, "refractive_index_at_589_nm": 1.89, "refractive_index_at_589_nm_by_polarisation": {"nearly perpendicular to the ac plane": 1.6, "at 7° from a": 1.91, "at 17° from c": 2.12}, "birefringence_at_long_wavelengths": 0.447, "birefringence_at_589_nm": 0.521, "abbe_number": 18, "onset_of_direct_absorption_at_1_per_μm_eV": 4.17, "onset_above_band_gap_eV": 0.08, "onset_of_direct_absorption_at_10_per_μm_eV": 4.2, "direct_absorption_at_589_nm_per_μm": 0, "efficiency_of_an_ideal_solar_cell_0.5_μm_thick_by_direct_absorption_percent": 0.0}, "structure": {"cell": {"a": 5.408, "b": 7.295, "c": 12.86, "alpha": 107.83, "beta": 99.84, "gamma": 89.9}, "sites": [["C", "2i", 0.028, 0.2226, 0.1334], ["C", "2i", 0.0782, 0.6871, 0.6862], ["C", "2i", 0.1377, 0.6952, 0.7969], ["C", "2i", 0.1448, 0.2402, 0.3536], ["C", "2i", 0.2118, 0.1849, 0.6796], ["C", "2i", 0.2234, 0.1901, 0.7892], ["C", "2i", 0.249, 0.1481, 0.1702], ["C", "2i", 0.3081, 0.1569, 0.2811], ["C", "2i", 0.3631, 0.6451, 0.1626], ["C", "2i", 0.376, 0.6543, 0.2726], ["C", "2i", 0.4125, 0.2617, 0.6478], ["C", "2i", 0.4185, 0.2547, 0.5315], ["C", "2i", 0.4358, 0.2755, 0.8656], ["H", "2i", 0.0468, 0.1163, 0.6191], ["H", "2i", 0.0355, 0.2671, 0.5026], ["H", "2i", 0.0726, 0.1278, 0.8153], ["H", "2i", 0.2079, 0.6279, 0.6304], ["H", "2i", 0.2019, 0.5787, 0.0996], ["H", "2i", 0.2222, 0.5944, 0.298], ["H", "2i", 0.3091, 0.6381, 0.8284], ["H", "2i", 0.3718, 0.0828, 0.1124], ["H", "2i", 0.4789, 0.0979, 0.3108], ["O", "2i", 0.3805, 0.7421, 0.5013], ["N", "2i", 0.1896, 0.247, 0.4658], ["F", "2i", 0.0276, 0.7845, 0.9744], ["F", "2i", 0.448, 0.2804, 0.9719]], "relaxed_in": "r²SCAN+rVV10", "starting_structure": "a measured one from the Crystallography Open Database"}, "ground_state": {"method": "r²SCAN+rVV10", "program": "dft", "energy_above_hull_meV_per_atom": 257, "magnetic_order": "none"}, "notes_on_the_results": {"notes": ["Every transition is moved up by 0.80 eV, which makes the least direct gap 4.17 eV, as in HSE06. The band gap in HSE06 is 4.09 eV, and without phonons nothing is absorbed between the two.", "The transition across r²SCAN+rVV10's least direct gap, at the zone-boundary point k = (0, 0, 0.5), is weak: its Kane energy 2|p|²/m is 0.55 eV, as a mean over polarisations. The first transition at that point whose mean Kane energy is 1 eV or more lies 0.39 eV higher. But absorption is strong just above that gap, so the transition across the least direct gap doesn't describe the edge.", "Some polarisation reaches 1 per μm at 4.17 eV, and at 4.88 eV all of them do, a spread of 0.72 eV. The first polarisation lies at 7° from c and the last at 18° from b, 75° apart.", "Up to 11 eV, the mean ε₂, smoothed by 0.1 eV, has 5 peaks, of which the lowest in energy and the most prominent are 4.1 at 4.4 eV, 4.1 at 5.4 eV, 5.7 at 6.3 eV and 1.1 at 8.1 eV.", "The remaining notes are on the crystal's structure and ground state.", "Its volume ends 8% smaller than in the measured structure from which it began. The calculation leaves out thermal and zero-point expansion."]}, "run_times": {"this_property": ["HSE06 single point with band energies (52 atoms, 12 k-points, bands at 5 k-points): 20 s on 16 vCPUs (AMD EPYC).", "r²SCAN+rVV10 single point with independent-particle optics (52 atoms, 36 k-points, 18-point k-mesh for the optics, 206 bands, k·p interpolation between the k-points): 28 s on 16 vCPUs (AMD EPYC).", "r²SCAN+rVV10 single point with independent-particle optics (52 atoms, 36 k-points, 1 k-point for the optics, 72 empty bands): 34 s on 16 vCPUs (AMD EPYC).", "Together these used 22 vCPU-minutes."]}}